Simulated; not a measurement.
{"formula": "BaSrAuAs", "space_group": "F-43m", "property": "dielectric response", "method": {"name": "r²SCAN perturbation theory for the field, and r²SCAN+rVV10 finite displacements for the vibrations, at 0 K", "program": "dft"}, "notes": ["In our tests on crystals that have gaps under 1.5 eV and no Pb or Bi, the electronic permittivity was up to 40% off.", "The indices and the reflectance, at normal incidence, hold well below the gap and above the vibrations, and the polarisability is by Clausius and Mossotti's relation.", "The listed frequencies are harmonic, at Γ and transverse, with each degenerate set given once. Stability away from Γ wasn't calculated.", "The static permittivity is for a cell that keeps its shape, so it leaves out any part from a piezoelectric strain.", "The values leave out spin–orbit coupling."], "caution": "Some of these results are doubtful; see the notes after them.", "values": {"static_permittivity": 30.8, "electronic_permittivity": 16.5, "ionic_permittivity": 14.3, "refractive_index": 4.06, "principal_refractive_indices": [4.064, 4.064, 4.064], "birefringence": 0.0, "reflectance_below_the_gap": 0.366, "electronic_polarisability_Å3_per_formula_unit": 23.3, "static_permittivity_tensor": [[30.8, 0, 0], [0, 30.8, 0], [0, 0, 30.8]], "electronic_permittivity_tensor": [[16.5, 0, 0], [0, 16.5, 0], [0, 0, 16.5]], "born_charges_e": [{"site": "Ba", "mean": 2.73}, {"site": "Sr", "mean": 2.72}, {"site": "Au", "mean": -0.72}, {"site": "As", "mean": -4.73}], "infrared_active_frequencies_cm-1": [63, 109, 115], "permittivity_that_each_adds": [0.04, 1.46, 12.8], "other_optical_frequencies_cm-1": [], "highest_polar_longitudinal_frequency_cm-1": 156}, "structure": {"cell": {"a": 7.752}, "sites": [["Ba", "4a", 0, 0, 0], ["Sr", "4b", 0.5, 0.5, 0.5], ["Au", "4c", 0.25, 0.25, 0.25], ["As", "4d", 0.75, 0.75, 0.75]], "relaxed_in": "r²SCAN+rVV10", "starting_structure": "a calculated one from the Alexandria database"}, "ground_state": {"method": "r²SCAN+rVV10", "program": "dft", "energy_above_hull_meV_per_atom": 44, "magnetic_order": "none"}, "notes_on_the_results": {"notes": ["The least direct gap is only 1.11 eV in r²SCAN+rVV10, whose gaps are usually too narrow, so the electronic permittivity and the figures that grow with it may be too large. In our tests r²SCAN's ε∞ was 7% above measurement in GaAs, but 29% in Cu₂O, whose band edge has d states.", "Of the 14.3 that the ions add to the mean permittivity, 12.8 comes from the vibration at 115 cm⁻¹ (kinetic energy 68% As and 28% Ba) and 1.46 from that at 109 cm⁻¹ (69% Sr and 29% Ba). The polar vibrations' mean frequency, weighted by what each adds and taken over inverse squares, is 114 cm⁻¹.", "The lowest optical vibration's kinetic energy is 60% Au, 15% Ba, 14% As and 10% Sr, and the highest one's 68% As and 28% Ba.", "The remaining notes are on the crystal's structure and ground state.", "At its size, the gap in r²SCAN+rVV10 is typically 20 to 40% too narrow, by our tests, and can be under half the real one."], "on_the_method": {"known_error": "In our tests against measurements, in r²SCAN, electronic permittivities over 5, in transition metals' compounds, were typically 16% too high (12 crystals), and static ones from 20 to 40 were 16% off (20, mostly measured at room temperature)."}}, "run_times": {"this_property": ["r²SCAN+rVV10 finite-difference Γ-point phonons with their ground state (4 atoms, 6×6×6 k-mesh): 29 s on 4 vCPUs (Intel Xeon).", "r²SCAN DFPT permittivity and Born charges with their ground state (4 atoms, 6×6×6 k-mesh, 10×10×10 k-mesh for the density and further k-points of its own for the field's response): 84 s on 4 vCPUs (AMD EPYC).", "Together these used 7.5 vCPU-minutes."]}}